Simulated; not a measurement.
{"formula": "Na3SbS4", "space_group": "P-42_1c", "property": "the electronic and static permittivities, Born charges and optical vibrations at Γ", "method": {"name": "the dielectric response, starting from the crystal as relaxed in r²SCAN+D4", "program": "our DFT code", "run_in": "r²SCAN+D4", "as_run": ["Our DFT code calculated the response to a field by perturbation theory in r²SCAN, and the vibrations at Γ from displacements in r²SCAN+D4, for the relaxed crystal."], "by_quantity": ["birefringence: r²SCAN, of the electrons alone, at long wavelengths; in size", "electronic permittivity: r²SCAN", "refractive index: r²SCAN, of the electrons alone, at long wavelengths"], "in_general": "Perturbation theory gives the electronic permittivity and, except in most magnets, the Born charges. Where it can't take the ground state's functional, another stands in. Harmonic vibrations give the ions' part. Against measurements, r²SCAN's electronic permittivity was typically 5% off (HSE06's 2%), at worst 31% high or 66% low, and the top frequency 3%. Across 120 crystals, r²SCAN's static permittivity was typically 4% off below 20, and 21% above. Our DFT code gives the electrons' response and force constants. A repeat uses VASP. Our own scripts take slopes where runs give only forces or Berry phases, impose symmetry and sum rules, find the modes, and apply Gonze and Lee's formulas."}, "notes": ["Our DFT code calculated the response to a field by perturbation theory in r²SCAN, and the vibrations at Γ from displacements in r²SCAN+D4, for the relaxed crystal."], "values": {"electronic_permittivity": "4.35 (in r²SCAN)", "static_permittivity": 11.8, "refractive_index": "2.085 (in r²SCAN)", "birefringence": "0.017 (in r²SCAN)", "lowest_optical_vibration_at_Γ_in_cm⁻¹": 30, "highest_vibration_at_Γ_without_the_longitudinal_shift_in_cm⁻¹": 394, "highest_vibration_at_Γ_with_the_longitudinal_shift_in_cm⁻¹": 404}, "structure": {"cell": {"a": 7.084, "c": 7.292}, "sites": [["Na", "2a", 0, 0, 0], ["Na", "4d", 0, 0.5, 0.0742], ["Sb", "2b", 0, 0, 0.5], ["S", "8e", 0.1716, 0.2115, 0.3182]], "relaxed_in": "r²SCAN+D4", "starting_structure": "a measured one from the Crystallography Open Database"}, "notes_on_the_results": {"notes": ["Electronic permittivity ε∞, with the ions held: 4.37 in the plane of a and b and 4.30 along c, with a mean of 4.35. Well below the gap and above the vibrations, the mean gives a refractive index of 2.085, and the birefringence is 0.017, with the lower index for a field along c.", "Born charges in e, as means over directions: Na1 +1.26, Na2 +1.18, Sb +3.10, S −1.68 (principal values −2.16, −1.46 and −1.41).", "Static permittivity, with the ions free and the cell held: 12.5 in the plane of a and b and 10.6 along c, with a mean of 11.8. Of the 7.48 that the ions add to the mean, 3.03 comes from the vibration at 63 cm⁻¹ (kinetic energy 83% Na), 1.37 from that at 201 cm⁻¹ (55% S and 40% Na) and 0.77 from that at 80 cm⁻¹ (84% Na). The polar vibrations' mean frequency, weighted by what each adds and taken over inverse squares, is 84 cm⁻¹.", "Optical vibrations at Γ, without the longitudinal shift, run from 30 to 394 cm⁻¹, and number 45. The lowest one's kinetic energy is 58% Na and 38% S, and the highest one's 72% S and 26% Sb. With the field that a long polar wave brings, the highest frequency in any direction is 404 cm⁻¹."]}, "run_times": {"this_calculation": ["Our DFT code, r²SCAN+D4 finite-difference Γ-point phonons with their ground state (16 atoms, 48 k-points): 72 s on 16 vCPUs (AMD EPYC).", "Our DFT code, r²SCAN DFPT permittivity and Born charges with their ground state (16 atoms, 48 k-points, further k-points of its own for the field's response): 8 s on 16 vCPUs (AMD EPYC).", "Together these used 21 vCPU-minutes."]}}